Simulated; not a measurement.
{"formula": "Zn2GaAl", "space_group": "P4/mmm", "property": "electric field gradients and quadrupole couplings", "method": {"name": "r²SCAN", "program": "dft", "known_error": "In our tests on 74 crystals, 83 quadrupole couplings of various elements lay typically 10% from the measured ones, and within 25% four times in five, though small ones can be far off."}, "notes": ["The gradients are for atoms at rest. Vzz is the tensor's principal value of largest size. A coupling is the size of eQVzz/h, for the isotope's tabulated quadrupole moment Q (Stone, IAEA, INDC(NDS)-0833, 2021)."], "caution": "Some of these results are doubtful; see the notes after them.", "values": {"sites": {"Zn": {"Vzz_1e21_V_per_m2": 0.82, "asymmetry": 0.05, "isotope": "67Zn", "quadrupole_coupling_size_MHz": 2.43, "highest_NQR_line_MHz": 0.729}, "Ga": {"Vzz_1e21_V_per_m2": 2.11, "asymmetry": 0.0, "isotope": "69Ga", "quadrupole_coupling_size_MHz": 8.71, "highest_NQR_line_MHz": 4.35}, "Al": {"Vzz_1e21_V_per_m2": 0.02}}}, "structure": {"cell": {"a": 3.942, "c": 3.983}, "sites": [["Zn", "2e", 0, 0.5, 0.5], ["Ga", "1a", 0, 0, 0], ["Al", "1c", 0.5, 0.5, 0]], "relaxed_in": "r²SCAN", "starting_structure": "a calculated one from the Alexandria database"}, "ground_state": {"method": "r²SCAN", "program": "dft", "energy_above_hull_meV_per_atom": 72, "magnetic_order": "none"}, "notes_on_the_results": {"notes": ["At Al, a coarser mesh of k-points changes the gradient by 111%.", "By Löwdin's projections, Al's p orbital along the axis of Vzz holds 1.01 electrons, and the two across it 0.79 each on average. These counts move charge from anions to cations, so they compare only between sites with like neighbours, and to about 0.03 electron. In our tests such counts followed large changes of a gradient, but not always those of about 10%.", "At Zn and Ga, a coarser mesh of k-points may change the gradient by up to a quarter, or by 0.04 × 10²¹ V/m² where it is small.", "At Al the asymmetry comes out as 0.00, with Vzz along c, and 27Al's coupling and highest NQR line as 0.084 and 0.025 MHz. Only Vzz is given as a value, and it shows only that the gradient is near zero, since in a metal so small a one may be mostly the k-mesh's noise."]}, "run_times": {"this_property": ["r²SCAN single point with electric field gradients (4 atoms, 15,680 k-points): 12 s on 16 vCPUs (Intel Xeon).", "r²SCAN single point with electric field gradients (4 atoms, 6,300 k-points): 22 s on 4 vCPUs (Intel Xeon).", "r²SCAN single point (4 atoms, 3,380 k-points): 17 s on 4 vCPUs (Intel Xeon).", "Together these used 5.8 vCPU-minutes."]}}